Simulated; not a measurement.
{"formula": "RbCu2VS4", "space_group": "Ama2", "property": "the band gap in the modified Becke–Johnson potential, a semilocal stand-in for a hybrid", "method": {"name": "the mBJ potential, starting from the crystal as relaxed in r²SCAN", "program": "VASP 6.6.1", "run_in": "mBJ", "in_general": "Tran and Blaha's potential (2009) is made for gaps. It is self-consistent on the ground state's structure and magnetic order, without spin–orbit coupling. In our tests against measured gaps, it erred by 0.2 eV without bias for 29 common s–p semiconductors, where r²SCAN was 0.55 too low. mBJ averaged 0.7 too low for wide-gap insulators, 0.4 for empty d shells and 1.3 for copper(I). Open d shells can be far off. VASP gives the potential and its levels, and our own scripts find the band edges.", "caveats": ["The authors of mBJ fitted its two parameters to the measured band gaps of 23 solids, and this crystal may have been among them."]}, "values": {"band_gap_in_mBJ_in_eV": 1.37, "excess_of_the_least_direct_gap_over_the_band_gap_in_mBJ_in_eV": 0.06}, "structure": {"cell": {"a": 7.404, "b": 18.397, "c": 5.391}, "sites": [["Rb", "4b", 0.25, 0.1826, 0], ["Cu", "4a", 0, 0, 0.2629], ["Cu", "4b", 0.25, 0.396, 0.2464], ["V", "4b", 0.25, 0.3934, 0.7468], ["S", "4b", 0.25, 0.2991, 0.5096], ["S", "4b", 0.25, 0.4927, 0.5137], ["S", "8c", 0.0095, 0.3942, 0.9814]], "relaxed_in": "r²SCAN", "starting_structure": "a measured one from the Crystallography Open Database"}, "notes_on_the_results": {"notes": ["Band gap in mBJ, by VASP, on the structure that r²SCAN gave: 1.37 eV, indirect, from the zone-boundary point k = (0, 0.5, 0.5) to a point near k = (0.25, 0, 0). The least direct gap is 1.43 eV, at the zone-boundary point k = (0, 0.5, 0.5). Here k is in the reciprocal axes of the conventional cell.", "The potential's strength c, which follows from the cell's mean of |∇ρ|/ρ, is 1.29. Becke and Johnson's own potential has c = 1.", "Band gap in r²SCAN itself, by our DFT code in the ground state: 1.28 eV, indirect, from the zone-boundary point k = (0, 0.5, 0.5) to Γ."]}, "run_times": {"this_calculation": ["VASP, mBJ ground state and band-edge search (16 atoms, 36 k-points): 8.7 min on 16 vCPUs (Intel Xeon)."]}}